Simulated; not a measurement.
{"formula": "Sr2Bi2O2Te3", "space_group": "C2/m", "property": "Seebeck coefficient against doping and temperature", "of": {"carriers": "holes"}, "method": {"name": "Boltzmann equation at a constant relaxation time, on r²SCAN's bands with spin–orbit coupling and without rVV10", "program": "The DFT code and BoltzTraP2 26.3.1", "known_error": "In our tests on 18 doped crystals with gaps under 1 eV in r²SCAN, it missed 76 measured coefficients by 24 μV/K in the median, and nine in ten by under 100. Our checks add no k-points between the lines that a note describes, so a value can occasionally be off by several times what they show, above all where many bands cross near an edge, as in a supercell."}, "notes": ["Each mass is that of one parabolic band with as many holes and the same conductivity or Seebeck coefficient. Those are of the holes alone, and count the undoped crystal's own among them.", "The values without an axis are for grains of all orientations side by side. In so low a symmetry the axes are the conductivity's principal ones, which are found anew at each doping and temperature.", "While one sign of carrier conducts, the coefficient depends on how the relaxation time changes with energy, and not on its length. The second set of values has scattering in proportion to the density of states, which in doped crystals missed measurements by more, nearly always falling short, and sometimes had the wrong sign.", "The highest power factor is sought among the dopings of 10¹⁷ to 10²¹ per cm³ that give the coefficient the carriers' own sign, and leave the Fermi level within 0.5 eV of the gap.", "Doping only moves the Fermi level in the static crystal's bands, which is crude at 10²¹ per cm³. Phonon drag and polarons are left out, and whether the crystal can be so doped or so heated isn't calculated.", "The remaining notes are on the crystal's structure and ground state.", "Without spin–orbit coupling, the gap in r²SCAN+rVV10 of a compound of Pb, Bi or Po can be far wider than the real one, as it is in PbTe and Bi₂Te₃.", "With spin–orbit coupling a gap in r²SCAN+rVV10 is usually too narrow, so it needn't be nearer the real one than the gap without."], "caution": "Some of these results are doubtful; see the notes after them.", "values": {"net_doping_per_cm3": [1e+18, 1e+19, 1e+20, 1e+21], "seebeck_coefficient_microvolt_per_K": {"300 K": [419, 240, 106, 35], "600 K": [548, 359, 185, 62], "900 K": [269, 403, 238, 83]}, "seebeck_coefficient_with_scattering_by_density_of_states_microvolt_per_K": {"300 K": [315, 137, 51, 12], "600 K": [440, 250, 99, 22], "900 K": [386, 317, 147, 36]}, "seebeck_coefficient_by_axis_microvolt_per_K": {"best conducting": {"300 K": [419, 240, 105, 31], "600 K": [547, 355, 180, 57], "900 K": [150, 405, 232, 78]}, "second": {"300 K": [421, 242, 109, 39], "600 K": [550, 365, 192, 68], "900 K": [363, 399, 246, 90]}, "third": {"300 K": [410, 232, 102, null], "600 K": [542, 350, 178, null], "900 K": [null, null, null, null]}}, "conductivity_over_relaxation_time_1e18_per_ohm_m_s": {"300 K": [0.088, 0.87, 8.1, 56], "600 K": [0.08, 0.79, 7.4, 53], "900 K": [0.22, 0.73, 6.7, 49]}, "conductivity_over_relaxation_time_by_axis_1e18_per_ohm_m_s": {"best conducting": {"300 K": [0.14, 1.3, 13, 78], "600 K": [0.12, 1.2, 11, 74], "900 K": [0.32, 1.1, 9.9, 68]}, "second": {"300 K": [0.1, 1.0, 9.7, 77], "600 K": [0.097, 0.95, 9.2, 73], "900 K": [0.3, 0.92, 8.4, 68]}, "third": {"300 K": [0.025, 0.24, 2.1, null], "600 K": [0.021, 0.21, 1.9, null], "900 K": [null, null, null, null]}}, "undoped_seebeck_coefficient_microvolt_per_K": {"600 K": 208, "900 K": 164}, "undoped_seebeck_coefficient_with_scattering_by_density_of_states_microvolt_per_K": {"600 K": 547, "900 K": 374}, "undoped_seebeck_coefficient_by_axis_microvolt_per_K": {"best conducting": {"600 K": -19, "900 K": 19}, "second": {"600 K": 419, "900 K": 291}, "third": {"600 K": 600, "900 K": null}}, "undoped_conductivity_over_relaxation_time_1e18_per_ohm_m_s": {"600 K": 0.0095, "900 K": 0.2}, "undoped_conductivity_over_relaxation_time_by_axis_1e18_per_ohm_m_s": {"best conducting": {"600 K": 0.015, "900 K": 0.3}, "second": {"600 K": 0.012, "900 K": 0.25}, "third": {"600 K": 0.0019, "900 K": null}}, "undoped_carriers_of_each_sign_per_cm3": {"600 K": 8e+16, "900 K": 1.9e+18}, "fermi_level_below_the_valence_band_top_eV": {"300 K": [-0.05, 0.02, 0.12, 0.36], "600 K": [-0.18, -0.05, 0.09, 0.34], "900 K": [-0.27, -0.15, 0.04, 0.33]}, "conductivity_mass_in_electron_masses": {"300 K": [0.32, 0.32, 0.35, 0.5], "600 K": [0.35, 0.36, 0.38, 0.53], "900 K": [0.4, 0.41, 0.42, 0.57]}, "seebeck_mass_in_electron_masses": {"300 K": [0.56, 0.63, 0.84, 1.2], "600 K": [0.8, 0.81, 0.9, 1.1], "900 K": [0.91, 0.91, 0.95, 0.97]}, "highest_power_factor_over_relaxation_time_1e10_W_per_m_K2_s": {"300 K": null, "600 K": 29, "900 K": 47}, "doping_at_that_power_factor_per_cm3": {"300 K": null, "600 K": 3e+20, "900 K": 3e+20}, "seebeck_coefficient_at_that_power_factor_microvolt_per_K": {"300 K": null, "600 K": 120, "900 K": 151}, "with_a_coefficient_of_at_least_100_microvolt_per_K": {"highest_power_factor_over_relaxation_time_1e10_W_per_m_K2_s": {"300 K": 9.2}, "doping_at_that_power_factor_per_cm3": {"300 K": 1e+20}, "seebeck_coefficient_at_that_power_factor_microvolt_per_K": {"300 K": 101}}, "gap_of_these_bands_eV": 0.71}, "structure": {"cell": {"a": 14.221, "b": 4.276, "c": 9.644, "beta": 121.12}, "sites": [["Sr", "4i", 0.1212, 0, 0.4098], ["Bi", "4i", 0.3101, 0, 0.8599], ["O", "4i", 0.3119, 0, 0.6419], ["Te", "2a", 0, 0, 0], ["Te", "4i", 0.3726, 0, 0.2793]], "relaxed_in": "r²SCAN+rVV10", "starting_structure": "a calculated one, made by putting other elements into a structure from the Materials Project or the Crystallography Open Database and relaxing it with the learned potential PET-OMat"}, "ground_state": {"method": "r²SCAN+rVV10", "program": "dft", "energy_above_hull_meV_per_atom": 0, "magnetic_order": "none"}, "notes_on_the_results": {"notes": ["The undoped crystal's own electrons and holes change the coefficient by 10 μV/K or more up to 10¹⁹ per cm³ at 900 K, and the second set's often at heavier doping and lower temperature too. Those values hang on the gap, and on giving electrons and holes the same relaxation time. r²SCAN usually makes a gap too narrow. HSE06 gives these bands a gap of 0.84 eV.", "The bands have a gap of 0.71 eV, against a gap of 1.07 eV without spin–orbit coupling.", "Within 0.3 eV of their top, the valence bands have maxima at the zone-boundary point k = (1, 0, 0) (one valley) and at a point near k = (0.01, 0.22, 0.49) (2 valleys, 0.06 eV lower). Here k is in the reciprocal axes of the conventional cell. Valleys with a barrier of under 15 meV between them count as one. Where two bands cross, the interpolation can make the crossing look like a valley.", "The sums count the calculated bands' states within 1.2 eV of the band edges, with BoltzTraP2's limit on the Fermi function's argument (fd._FD_XMAX) set to 60. For the second set, our script finds the mean squared velocity at each energy in bins of 0.005 meV, on up to eight randomly shifted k-meshes.", "BoltzTraP2 interpolated the bands from 5,813 k-points that symmetry leaves distinct, and misses further points near the edges by about 1 meV. The crystal's lattice planes lie up to 8.3 Å apart, so each k-point near a band edge was put on a line of 16 across the zone, at right angles to those planes. As a check, the sums were repeated with lines of half as many, and with a Fourier series that is smoother from one line to the next, each time with other random shifts. That changes the given tables of Seebeck coefficients and conductivities by 5% or less, with a coefficient's size taken as at least 86 μV/K and at most 500. Any that it changes by over 5%, or doesn't give, is null, as is an axis's coefficient wherever its conductivity is. So is any mass or power factor that rests on one, or itself changes by over 10%, or whose best doping isn't settled.", "The undoped values hang on the gap, and the coefficient above all on the assumption that electrons and holes have the same relaxation time. At 600 K they hold only for a perfect crystal, since a real one's defects can outnumber so few carriers. At 300 K so few carriers cross the gap that they aren't given."]}, "run_times": {"this_property": ["r²SCAN single point, 2 runs (9 atoms): 11 s (48 k-points) and 17 s (189 k-points) on 4 vCPUs (AMD EPYC).", "r²SCAN single point with band energies, 3 runs (9 atoms, 48 k-points): from 16 s (bands at 30 k-points) to 20 s (bands at 57 k-points) on 4 vCPUs (AMD EPYC), summing to 56 s.", "r²SCAN+SOC single point with band energies, 4 runs (9 atoms, 48 k-points): from 12 s (bands at 5 k-points) to 1.9 min (bands at 290 k-points) on 16 vCPUs (Intel Xeon), summing to 4.1 min.", "r²SCAN+SOC single point with band energies, 21 runs (9 atoms, 48 k-points): from 42 s (bands at 249 k-points) to 3.1 min (bands at 250 k-points) on 16 vCPUs (Intel Xeon), summing to 35 min.", "BoltzTraP2, band interpolation and Boltzmann transport, 3 runs (9 atoms, 5 bands): from 2.6 min (2,913 irreducible k-points) to 9.2 min (5,813 irreducible k-points) on 16 vCPUs, summing to 17 min.", "BoltzTraP2, band interpolation and search for valleys (9 atoms, 5 bands, 580 irreducible k-points): 17 s on 4 vCPUs (AMD EPYC).", "Together these used 15 vCPU-hours."]}}